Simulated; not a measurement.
{"formula": "Mg2RhSn2", "space_group": "C2/m", "property": "optical response and colour of a metal", "method": {"name": "r²SCAN", "program": "dft", "known_error": "In our tests on 21 metals, its reflectance near 633 nm missed the measured one by 4 percentage points in the median, but by 19 to 28 in copper, TiN and AuAl₂, and in an earlier test by 38 in VN."}, "notes": ["The spectrum is that of independent particles, without local fields or spin–orbit coupling. The free electrons' damping isn't calculated, but taken as 0.1 eV. The transitions between bands are smeared by 0.1 eV, and their lifetimes, which would smooth peaks and dips, are left out.", "A reflectance is a flat surface's at normal incidence, and the colour is that of its mirror reflection in daylight. They and ε are means over polarisations. The film is free-standing and has that mean ε, and the sunlight is AM1.5G. The sphere is far smaller than the wavelength, and a value for a range is a mean over photon energy.", "The lowest plasmon is taken as the first energy at which ε₁ rises through zero with an ε₂ under 2, or under 5 if that zero is sharp. The strongest peak of energy loss can lie far higher. Over 8 eV ε₁ often grazes zero, so the plasmon can be many eV wide, and another zero could have counted. Its energy hasn't been tested against measurement."], "values": {"unscreened_plasma_energy_of_free_electrons_eV": 4.77, "least_unscreened_plasma_energy_over_polarisations_eV": 3.51, "polarisation_of_plasmon_and_onset": "in the direction in which the crystal conducts best", "lowest_plasmon_eV": 14.03, "interband_onset_eV": null, "reflectance_percent": {"450 nm": 53, "550 nm": 54, "633 nm": 53, "650 nm": 54}, "permittivity_at_633_nm": {"ε1": -1.1, "ε2": 15}, "interband_ε2": {"0.5 eV": 78, "0.75 eV": 43, "1 eV": 28, "1.25 eV": 22, "1.5 eV": 20, "2 eV": 15, "3 eV": 13, "5 eV": 6.8}, "plasmonic_quality_−ε1/ε2_at_633_nm": 0.07, "colour_CIELAB": {"L*": 78, "a*": 0, "b*": 0, "C*": 1}, "sunlight_absorbed_by_an_opaque_piece_percent": 38, "daylight_through_a_10_nm_film_percent": 27, "width_of_hyperbolic_range_eV": 0.0, "absorption_of_a_small_sphere_in_water_um2_per_um3": {"400 to 700 nm": 17, "700 to 1350 nm": 5.8}, "mean_interband_ε2_from_800_to_2500_nm": 34}, "structure": {"cell": {"a": 9.986, "b": 4.243, "c": 10.974, "beta": 112.77}, "sites": [["Mg", "4i", 0.0189, 0, 0.1849], ["Mg", "4i", 0.1814, 0, 0.6408], ["Rh", "4i", 0.2983, 0, 0.1774], ["Sn", "4i", 0.3407, 0, 0.9492], ["Sn", "4i", 0.4549, 0, 0.6094]], "relaxed_in": "r²SCAN", "starting_structure": "a calculated one from the Alexandria database"}, "ground_state": {"method": "r²SCAN", "program": "dft", "energy_above_hull_meV_per_atom": 63, "magnetic_order": "none"}, "notes_on_the_results": {"notes": ["The free electrons' plasma energy is 4.77 eV (5.5 along b, 5.1 nearly perpendicular to the ab plane and 3.5 at 4° from a). The plasmon is given for light polarised in the direction in which the crystal conducts best. With the transitions between bands, the lowest plasmon lies at 14.03 eV, where that polarisation's ε₁ rises through zero and ε₂, with the free electrons' part, is 0.51.", "For light polarised in the direction in which the crystal conducts best, the ε₂ of the transitions between bands is already over 1 at 0.3 eV, the lowest energy that is looked at, so no onset is given. A clear window, in which it stays under 1 just above the plasmon, is looked for only where the plasmon lies under 5 eV.", "At 633 nm, by axis, ε is −8.2 + 17i at 11° from c, −3.2 + 12i along b and 8.0 + 17i at 11° from a. Depending on the polarisation, the reflectance runs from 46 to 61%, a contrast of 16 points by the unrounded values.", "The absorption of a small sphere of it in water has no strong, clear peak between 0.5 and 5 eV, but rises to 79 μm² per μm³ by 5 eV. The sphere's plasmon needs ε₁ near −3.5 and a small ε₂.", "From 1.17 eV to 2.69 eV, ε₁ is negative for one polarisation and positive for another. But to count as hyperbolic it has to be larger in size than ε₂ in both, and no such range is 0.05 eV wide. Within that stretch it comes nearest at 1.96 eV, where ε is −8.2 + 17i at 11° from c and 8.0 + 17i at 12° from a."]}, "run_times": {"this_property": ["r²SCAN single point with independent-particle optics (10 atoms, 288 k-points, 144-point k-mesh for the optics, 138 bands, k·p interpolation between the k-points): 36 s on 16 vCPUs (AMD EPYC)."]}}